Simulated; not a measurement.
{"formula": "Pb2Cu3Cl8", "space_group": "C2/m", "property": "relaxed structure and formation energy", "method": {"name": "r²SCAN+rVV10", "program": "dft", "known_error": "On compounds with a large volume per atom in our tests, it missed measured formation enthalpies by 0.06 eV per atom and volumes by 1.7% on average. Its competing phases and elements may have used any of our builds. Put on one zero, their energies agreed within 0.13 meV per atom in nine of ten, but about one magnetic run in fifty ended in another state."}, "notes": ["The hull is built from a list of measured and predicted phases of these elements, in the same method. Most of those were relaxed by a learned potential and then loosely by DFT, which in a few left the potential's cell as it was.", "In our tests the cohesive energies of 22 transition metals missed by 0.4 eV per atom on average, and a compound carries its elements' errors in proportion.", "Without spin–orbit coupling, which lowers free atoms of Tl, Pb, Bi and Po, the cohesive energy is too high.", "The states at the Fermi level are averaged over about 0.1 eV.", "A label such as Cu1 counts that element's sites, in the structure's order.", "The formation energy is relative to fcc Pb, fcc Cu and Cl₂ molecules.", "Our list of phases has no other structure of this formula, so none was compared.", "r²SCAN binds monovalent Cu in halides too weakly against divalent Cu and the metal, by 0.3 to 0.5 eV for each Cu atom in our tests against measurement. So it makes the real CuCl, CuBr and CuI unstable, and halides with less Cu too stable.", "Without a U, r²SCAN+rVV10 can turn an insulating oxide or halide with moments into a metal.", "r²SCAN+rVV10 can give a metal moments that are too large, or that the real one lacks, and can choose the wrong order."], "caution": "Some of these results are doubtful; see the notes after them.", "values": {"formation_energy_eV_per_atom": -0.986, "energy_above_hull_meV_per_atom": 80, "cohesive_energy_eV_per_atom": 3.22, "band_gap_eV": 0.0, "states_at_fermi_level_per_eV_per_atom": 0.62, "unenhanced_sommerfeld_coefficient_mJ_per_K2_per_mol_of_atoms": 1.46, "density_g_per_cm3": 4.74, "volume_Å3_per_atom": 23.93, "magnetic_order": "ferromagnetic", "kind_of_order_is_decided_in_this_method": false, "net_moment_μB_per_formula_unit": 1.0, "dimensions_of_bonding": 3, "is_polar": false, "nearest_neighbours_Å": {"Cu–Cl": 2.37, "Pb–Cl": 2.84}, "neighbours": {"Pb": "6 Cl at 2.84 to 2.97 Å [PbCl₆ trigonal prism]", "Cu1": "6 Cl (4 at 2.39 and 2 at 2.76 Å) [CuCl₆ octahedron, uneven bonds, angles 86 to 94°]", "Cu2": "6 Cl (2 at 2.37, 2 at 2.40 and 2 at 2.82 Å) [CuCl₆ octahedron, uneven bonds, angles 84 to 95°]", "Cl1": "3 Cu (2 at 2.40 and 1 at 2.76 Å, the nearest two 94° apart) and 1 Pb at 2.97 Å", "Cl2": "2 Cu at 2.37 Å (94° apart) and 1 Pb at 2.87 Å", "Cl3": "2 Cu at 2.39 and 2.82 Å and 2 Pb at 2.84 and 2.95 Å"}, "shortest_distances_of_other_pairs_Å": {"Cu–Cu": 3.47}, "lowest_mixture_of_other_formulas": [{"formula": "Cu3Cl4", "space_group": "I-42m", "share_of_atoms": 0.538, "formation_energy_eV_per_atom": -0.725, "structure_is_from": "OQMD"}, {"formula": "PbCl2", "space_group": "Pnma", "share_of_atoms": 0.462, "formation_energy_eV_per_atom": -1.464, "structure_is_from": "the Materials Project"}], "energy_above_that_mixture_meV_per_atom": 80}, "structure": {"cell": {"a": 13.638, "b": 6.984, "c": 6.805, "beta": 106.27}, "sites": [["Pb", "4i", 0.2628, 0, 0.8089], ["Cu", "2a", 0, 0, 0], ["Cu", "4h", 0, 0.2514, 0.5], ["Cl", "4i", 0.1008, 0, 0.4131], ["Cl", "4i", 0.3876, 0, 0.5329], ["Cl", "8j", 0.1078, 0.2392, 0.9185]], "relaxed_in": "r²SCAN+rVV10", "before_relaxation": {"source": "a calculated one from the Alexandria database", "space_group": "C2/m", "cell": {"a": 13.678, "b": 7.073, "c": 7.242, "beta": 104.62}, "sites": [["Pb", "4i", 0.2628, 0, 0.8134], ["Cu", "2a", 0, 0, 0], ["Cu", "4h", 0, 0.2513, 0.5], ["Cl", "4i", 0.1054, 0, 0.4381], ["Cl", "4i", 0.3905, 0, 0.5395], ["Cl", "8j", 0.1106, 0.2353, 0.9272]]}}, "notes_on_the_results": {"notes": ["DFT reaches this structure both by itself and after a learned potential has taken the relaxation's first steps. No distortion of lower symmetry was looked for, except any that an order of spins or orbitals brings, so the crystal may be unstable against one.", "Without spin–orbit coupling, the formation energy of a compound of Pb or Bi is probably too low.", "Through its 6 Cl, Pb shares edges with 2 Pb and 3 Cu, and corners with 7 Cu. Through its 6 Cl, Cu1 shares edges with 2 Pb and 4 Cu, and corners with 6 Pb. Through its 6 Cl, Cu2 shares edges with 2 Pb and 4 Cu, and corners with 4 Pb.", "The magnetic order is undecided, since the lowest states are too close to rank with confidence.", "Its bands and formation energy have no values with spin–orbit coupling, since the further runs for that didn't find the crystal's magnetic state again. Those runs have no gap, with the coupling or without it."]}, "run_times": {"relaxation_and_ground_state": ["The learned potential PET-MAD, first guess at the structure, which DFT may not use (13 atoms): 8 s on 4 vCPUs (AMD EPYC).", "r²SCAN+rVV10 single point, 3 runs (13 atoms): from 12 s (72 k-points, light settings) to 40 s (32 k-points, spin-polarised) on 4 vCPUs (Intel Xeon), summing to 89 s.", "r²SCAN+rVV10 single point, 23 runs (spin-polarised, light settings): from 9 s (13 atoms, 90 k-points) to 34 s (26 atoms, 48 k-points) on 16 vCPUs (Intel Xeon), summing to 7.1 min.", "r²SCAN+rVV10 relaxation, 7 runs (spin-polarised): from 17 s (13 atoms, 50 k-points, 2 steps) to 2.5 min (26 atoms, 180 k-points, 2 steps) on 16 vCPUs (Intel Xeon), summing to 8.4 min.", "r²SCAN+rVV10 single point with band energies, 3 runs (13 atoms, 360 k-points, spin-polarised): from 53 s to 89 s (both of those: bands at 198 k-points) on 16 vCPUs (Intel Xeon), summing to 3.4 min.", "r²SCAN+rVV10 single point with density of states (13 atoms, 75 k-points, 600-point k-mesh for the density of states, spin-polarised): 23 s on 16 vCPUs (Intel Xeon).", "r²SCAN+rVV10+SOC single point with density of states (13 atoms, 75 k-points, 600-point k-mesh for the density of states): 75 s on 16 vCPUs (Intel Xeon).", "Together these used 5.6 vCPU-hours."]}}